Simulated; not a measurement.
{"formula": "ZnMnGa4Se8", "space_group": "P-4", "property": "magnetic ground state among collinear orders", "method": {"name": "r²SCAN+rVV10", "program": "dft", "known_error": "On insulators without a U in our tests, it told rightly whether a magnet has a net moment or is an antiferromagnet in 124 of 135, missed measured ordered moments by 0.4 μB on average, and gave an order to 9 of 22 that really have none. Its competing phases and elements may have used one too. Put on one zero, their energies agreed within 0.13 meV per atom in nine of ten, but about one magnetic run in fifty ended in another state."}, "notes": ["The moments are spins alone, and a site's is that within a sphere whose radius is about 0.4 of its atom's shortest bond.", "Without a U, the gap in r²SCAN+rVV10 of a compound with moments on an open d shell can be several times too narrow."], "caution": "Some of these results are doubtful; see the notes after them.", "values": {"magnetic_order": "antiferromagnetic", "kind_of_order_is_decided_in_this_method": true, "net_moment_μB_per_formula_unit": 0.0, "site_moments_μB": {"Mn": [4.25, -4.25]}, "list_of_orders": [{"order": "the ground state's order (spins opposed in half of the Mn–Mn pairs at 5.58 Å and all at 10.84 Å)", "energy_meV_per_magnetic_atom": -8.4}, {"order": "spins opposed in half of the Mn–Mn pairs at 5.58 Å and none at 10.84 Å", "energy_meV_per_magnetic_atom": -8.2}, {"order": "spins opposed in all of the Mn–Mn pairs at 5.58 Å and all at 10.84 Å", "energy_meV_per_magnetic_atom": -2.9}, {"order": "spins opposed in all of the Mn–Mn pairs at 5.58 Å and none at 10.84 Å", "energy_meV_per_magnetic_atom": -2.5}, {"order": "parallel spins", "energy_meV_per_magnetic_atom": 0}]}, "structure": {"cell": {"a": 5.584, "c": 10.842}, "sites": [["Zn", "1a", 0, 0, 0], ["Mn", "1d", 0.5, 0.5, 0.5], ["Ga", "1b", 0, 0, 0.5], ["Ga", "1c", 0.5, 0.5, 0], ["Ga", "2g", 0, 0.5, 0.2478], ["Se", "4h", 0.2309, 0.2527, 0.6359], ["Se", "4h", 0.2423, 0.7345, 0.8678]], "relaxed_in": "r²SCAN+rVV10", "starting_structure": "a calculated one from the Materials Project"}, "ground_state": {"method": "r²SCAN+rVV10", "program": "dft", "energy_above_hull_meV_per_atom": 1}, "notes_on_the_results": {"notes": ["By their coarse meshes of k-points, the list's energies can be several meV off.", "Spins are opposed in half of the Mn–Mn pairs at 5.58 Å and in all at 7.90 Å. The spins form alternating (101) layers, 5.0 Å apart.", "This is the lowest state found from six collinear starts. The list's distances and energies, per Mn, are from rougher runs with fewer k-points, on the structure relaxed from parallel spins. With the full k-points, and relaxed only where that promised a gain, this state lies 8.2 meV per Mn below parallel spins. Relaxing this order promised next to no gain, so its structure is the one to which the parallel start relaxed. The list leaves out further states, from −0.1 up."]}}